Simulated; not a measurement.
{"step": "CH2CHCHCH2O* → CH2CHCHCH2* + O*", "face": "Ru(10-11)", "about": "Part of a network of reactions for the thermal atomic layer deposition of Ru on itself. The slab was cut from the crystal at rev-vdW-DF2's lattice (a = 2.711, c = 4.276 Å), and is 6.5 Å thick, with its lowest 50% of atoms held. In rev-vdW-DF2 its surface energy is 10% above that of the lowest face that was tried, (0001). In rev-vdW-DF2's tests of this slab with Cl, CO and an adatom, a finer k-mesh than the energies' moved an energy of adsorption by up to 0.02 eV (1.0%), a wider cell (where the site was the same) by 0.008 eV (0.4%), and more held layers by 0.09 eV (4.8%), where the percentages are of those energies' mean size.", "method": "Plane-wave PAW DFT in our DFT code. rev-vdW-DF2 made the structures and vibrations, from starts that learned potentials proposed, and r²SCAN+rVV10, optB88-vdW and RPBE are single points on those structures. optB88-vdW is close kin to rev-vdW-DF2, so their agreement shows little, and RPBE has no dispersion, so it binds large fragments too weakly. A star marks what is adsorbed. Each fragment is alone in its cell on a clean face, where a film that grows is crowded and rough. Energies are electronic, with no zero-point energy unless they say so. The slab is Ru56, with its lowest 28 atoms held, in a cell of 0.93 nm² by 22.5 Å, with a dipole correction. Its k-mesh is 2×2 shifted for structures and 3×3 for energies, which are extrapolated from a Gaussian smearing of 0.2 eV. Each energy had a search for lower electronic states. rev-vdW-DF2's also tested for a magnet, and the other methods have spin only where it found one. Wavenumbers are with the slab held still, so by the reduced mass the stretch of a bond to one of its atoms is too low, by up to about half where that atom is much the lighter. Reactants and products are each at their lowest found, and apart, from runs that aren't among those timed here. Atoms count as bonded within 1.22 times the sum of their covalent radii plus 0.1 Å, and hollows of different stacking aren't told apart.", "search": "The learned potential PET-MAD began 18 scans and 40 guesses with the bonds half made, and refined the lowest, which it also tried at 24 other places. Another learned potential climbed from 32 copies of the lowest tops. DFT tried 4 of the lowest paths, and a lower one may exist. Moves between sites and conformers are taken to be faster than the step. One calculator jumped between all these structures, which is the likely cause of any warning on its trajectory's energy.", "known_errors": ["Against 15 barriers of small molecules on Ru, Rh, Ir and NiAl, derived from measurements (three are those of functionals that match molecular beams, one of them RPBE), the mean absolute error was 0.41 eV (46% of the mean size) in rev-vdW-DF2, 0.50 (55%) in r²SCAN+rVV10, 0.35 (39%) in optB88-vdW and 0.16 (18%) in RPBE. On average rev-vdW-DF2 put the 7 from the gas 0.56 eV (77%) too low, the 5 splittings on the surface 0.29 eV (31%) too low and the 3 recombinations 0.28 eV (22%) too high. In rev-vdW-DF2, 29 differences between them of over 0.2 eV (0.87 on average) were 58% off, and 86% had the right sign. So rev-vdW-DF2 missed our pass mark (0.2 eV and 25%, with differences under 50% off and 85% right in sign). RPBE met it. Trends between faces are barely tested. No measured case had a halogen, a precursor or a large ligand, or was on Mo or a silicide.", "A random 162 steps were searched again on PET-MAD alone, about three times as hard and from another seed. In rev-vdW-DF2 its top was over 0.1 eV lower (about 14% of a typical barrier) in 24, and that much higher in 11. Only 10 of the lower ones were converged saddles that lead to the products, and those were at most 0.5 eV lower.", "As a test of the program alone, VASP made r²SCAN+rVV10 single points on the same structures for 1099 steps of smaller fragments without spin. Its barriers differed from our DFT code's by a mean 0.004 eV (0.6% of their mean size), and by at most 0.03."], "outcome": "The top is a saddle that was converged on DFT's forces, with a negative curvature along its mode. DFT relaxations from its two sides gave the structures before and after it. Those could stop at 0.05 eV/Å, so either may be a shelf and no true minimum.", "top_above_the_reactants_eV": {"rev-vdW-DF2": 0.74, "r²SCAN+rVV10": 0.82, "optB88-vdW": 0.74, "RPBE": 0.75, "range": "0.08 eV, 10% of their mean size (0.08 eV without RPBE)"}, "reaction_energy_eV": {"rev-vdW-DF2": -0.82, "r²SCAN+rVV10": -0.89, "optB88-vdW": -0.76, "RPBE": -0.81, "range": "0.13 eV, 16% of their mean size (0.13 eV without RPBE)", "signs": "agree"}, "rates": {"about": "By transition-state theory, at kT/h over the highest in free energy of the top and the two sides, with no tunnelling, diffusion or count of equivalent paths. Where two fragments meet, a constant is per site, and is to be multiplied by both coverages. The adsorbate's atoms vibrate harmonically on a rigid slab, with imaginary modes and those under 50 cm⁻¹ raised to that, which understates the entropy of what is loosely bound.", "°C": [200, 300, 400], "forward": {"rev-vdW-DF2_zero_point_change_to_the_top_eV": -0.07, "rev-vdW-DF2_prefactor_over_the_top_at_300_°C_per_s": "2.9e+13", "log10_rate_constant_per_s": {"rev-vdW-DF2": [6.2, 7.6, 8.5], "r²SCAN+rVV10": [5.4, 6.9, 8.0], "optB88-vdW": [6.2, 7.6, 8.6], "RPBE": [6.1, 7.5, 8.4], "range": [0.8, 0.7, 0.6], "range_without_RPBE": [0.8, 0.7, 0.6]}}, "backward": {"rev-vdW-DF2_zero_point_change_to_the_top_eV": 0.0, "rev-vdW-DF2_prefactor_over_the_top_at_300_°C_per_s": "9.6e+12", "log10_rate_constant_per_s": {"rev-vdW-DF2": [-3.8, -0.8, 1.3], "r²SCAN+rVV10": [-5.3, -2.1, 0.2], "optB88-vdW": [-3.1, -0.2, 1.8], "RPBE": [-3.8, -0.8, 1.3], "range": [2.2, 1.9, 1.6], "range_without_RPBE": [2.2, 1.9, 1.6]}}}, "in_rev-vdW-DF2": {"apart": {"CH2CHCHCH2O*": "C to 2 Ru (×2); H to 1 Ru (×2); C to 1 Ru; O to 2 Ru", "CH2CHCHCH2*": "C to 2 Ru (×4); H to 1 Ru", "O*": "O to 3 Ru"}, "along_the_path": {"before": {"eV_against_the_top_on_the_structures_mesh": -0.53, "parting_C8–O11_Å": 1.45, "bonded": "C to 2 Ru; H to 1 Ru; C to 1 Ru (×2); O to 2 Ru"}, "top": {"eV_against_the_top_on_the_structures_mesh": 0.0, "parting_C8–O11_Å": 1.93, "bonded": "C to 2 Ru; H to 1 Ru; C to 1 Ru (×2); O to 3 Ru"}, "after": {"eV_against_the_top_on_the_structures_mesh": -1.55, "parting_C8–O11_Å": 3.62, "bonded": "C to 2 Ru (×2); C to 1 Ru (×2); O to 3 Ru"}}, "at_the_top": {"bonds_to_the_slab_Å": {"C1–Ru(s)": [2.23, 2.3], "H2–Ru(s)": [1.98], "C4–Ru(s)": [2.16], "C6–Ru(s)": [2.27], "O11–Ru(s)": [2.04, 2.05, 2.23]}, "own_bonds_Å": {"C1–H2": 1.15, "C1–C4": 1.46, "C4–C6": 1.47, "C6–C8": 1.42}, "bader_charge_e": -0.99, "bader_charges_e": {"C1": -0.27, "C4": -0.11, "C6": -0.14, "C8": 0.12, "O11": -0.86}, "work_function_eV": {"clean": 5.2, "with_it": 4.3}, "d_band_centre_of_the_bonded_atoms_when_clean_eV": -1.38, "largest_move_of_a_slab_atom_Å": 0.1, "wavenumbers_cm-1": "479i 123 130 177 254 312 317 343 384 429 458 493 636 669 791 827 875 992 1031 1047 1084 1126 1151 1243 1319 1370 1432 2420 2845 2950 2998 3030 3128", "structure_Å": "C1 0.00 0.00 1.72; H2 -1.12 -0.25 1.74; H3 0.54 -0.78 2.29; C4 0.28 1.39 2.05; H5 1.13 1.61 2.71; C6 -0.80 2.40 2.00; H7 -1.84 2.02 1.99; C8 -0.64 3.67 2.61; H9 -1.53 4.26 2.80; H10 0.20 3.84 3.29; O11 0.10 4.93 1.35; Ru(s) -1.15 -0.35 -0.24; Ru(s) 1.10 1.04 0.09; Ru(s) -1.17 2.40 -0.24; Ru(s) -1.14 5.09 -0.27; Ru(s) 1.07 6.45 0.04; Ru(s) 1.12 3.80 -0.01"}}, "run_times": ["a search for a fragment's poses with the learned potential PET-MAD (67 atoms): 811 s on 16 vCPUs (Intel Xeon).", "a search for a step's saddles with the learned potential PET-MAD (67 atoms): 668 s on 16 vCPUs (AMD EPYC).", "rev-vdW-DF2 search for a saddle and its ends in our DFT code, with the learned potential PET-MAD choosing the steps, 2 runs (67 atoms): 396 to 940 s each on 16 vCPUs (AMD EPYC, Intel Xeon).", "rev-vdW-DF2 relaxation of a slab in our DFT code (56 atoms): 27 s on 16 vCPUs (AMD EPYC).", "rev-vdW-DF2 single point on a slab in our DFT code, with a search for lower electronic states, 3 runs (56 to 67 atoms): 19 to 672 s each on 16 vCPUs (AMD EPYC, Intel Xeon).", "r²SCAN+rVV10 single point on a slab in our DFT code, with a search for lower electronic states, 2 runs (56 to 67 atoms): 134 to 140 s each on 16 vCPUs (AMD EPYC).", "optB88-vdW single point on a slab in our DFT code, with a search for lower electronic states, 2 runs (56 to 67 atoms): 43 to 45 s each on 16 vCPUs (AMD EPYC).", "RPBE single point on a slab in our DFT code, with a search for lower electronic states, 2 runs (56 to 67 atoms): 50 to 65 s each on 16 vCPUs (AMD EPYC, Intel Xeon).", "searches for saddles and their ends with a learned potential, and not DFT (67 atoms): 15 s on one shared H100.", "rev-vdW-DF2 force constants of an adsorbate by finite differences in our DFT code, 2 runs (67 atoms): 598 to 1,332 s each on 16 vCPUs (Intel Xeon)."]}